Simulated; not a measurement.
{"formula": "Ni6InSi", "space_group": "P4/mmm", "property": "relaxed structure and formation energy", "method": {"name": "r²SCAN", "program": "dft", "known_error": "On magnetic metals in our tests, it missed measured formation enthalpies by 0.08 eV per atom and volumes by 2% on average. Its competing phases and elements may have used any of our builds. Put on one zero, their energies agreed within 0.13 meV per atom in nine of ten, but about one magnetic run in fifty ended in another state."}, "notes": ["A learned potential took the relaxation's first steps, and DFT finished it. No distortion of lower symmetry was looked for, except any that an order of spins or orbitals brings, so the crystal may be unstable against one.", "The hull is built from a list of measured and predicted phases of these elements, in the same method. Most of those were relaxed by a learned potential and then loosely by DFT, which in a few left the potential's cell as it was.", "In our tests the cohesive energies of 22 transition metals missed by 0.4 eV per atom on average, and a compound carries its elements' errors in proportion.", "The states at the Fermi level are averaged over about 0.1 eV.", "A label such as Ni1 counts that element's sites, in the structure's order.", "Our list of phases has no other structure of this formula, so none was compared."], "caution": "Some of these results are doubtful; see the notes after them.", "values": {"formation_energy_eV_per_atom": -0.235, "energy_above_hull_meV_per_atom": 39, "cohesive_energy_eV_per_atom": 4.61, "band_gap_eV": 0.0, "states_at_fermi_level_per_eV_per_atom": 0.49, "unenhanced_sommerfeld_coefficient_mJ_per_K2_per_mol_of_atoms": 1.16, "density_g_per_cm3": 8.92, "volume_Å3_per_atom": 11.52, "magnetic_order": "antiferromagnetic", "kind_of_order_is_decided_in_this_method": false, "net_moment_μB_per_formula_unit": 0.0, "dimensions_of_bonding": 3, "is_polar": false, "nearest_neighbours_Å": {"Ni–Ni": 2.41, "Ni–Si": 2.41, "Ni–In": 2.55}, "neighbours": {"Ni1": "4 In at 2.55 Å and 8 Ni at 2.65 Å [cuboctahedron]", "Ni2": "8 Ni at 2.41 Å and 4 Si at 2.55 Å [cuboctahedron]", "Ni3": "8 Ni (2 at 2.41, 4 at 2.55 and 2 at 2.65 Å), 2 Si at 2.41 Å and 2 In at 2.65 Å [cuboctahedron]", "In": "12 Ni (4 at 2.55 and 8 at 2.65 Å) [cuboctahedron]", "Si": "12 Ni (8 at 2.41 and 4 at 2.55 Å) [cuboctahedron]"}, "shortest_distances_of_other_pairs_Å": {"In–Si": 3.55, "In–In": 3.6, "Si–Si": 3.6}, "lowest_mixture_of_other_formulas": [{"formula": "Ni3Si", "space_group": "Pm-3m", "share_of_atoms": 0.5, "formation_energy_eV_per_atom": -0.437, "structure_is_from": "the Materials Project"}, {"formula": "NiIn", "space_group": "P6/mmm", "share_of_atoms": 0.25, "formation_energy_eV_per_atom": -0.222, "structure_is_from": "the Materials Project"}, {"formula": "Ni", "share_of_atoms": 0.25}], "energy_above_that_mixture_meV_per_atom": 39}, "structure": {"cell": {"a": 3.603, "c": 7.099}, "sites": [["Ni", "1a", 0, 0, 0], ["Ni", "1b", 0, 0, 0.5], ["Ni", "4i", 0, 0.5, 0.2736], ["In", "1c", 0.5, 0.5, 0], ["Si", "1d", 0.5, 0.5, 0.5]], "relaxed_in": "r²SCAN", "before_relaxation": {"source": "a calculated one, made by putting other elements into a structure from the Materials Project or the Crystallography Open Database and relaxing it with the learned potential PET-OMat", "space_group": "P4/mmm", "cell": {"a": 3.643, "c": 7.14}, "sites": [["Ni", "1a", 0, 0, 0], ["Ni", "1b", 0, 0, 0.5], ["Ni", "4i", 0, 0.5, 0.2735], ["In", "1c", 0.5, 0.5, 0], ["Si", "1d", 0.5, 0.5, 0.5]]}}, "notes_on_the_results": {"notes": ["The formation energy is relative to ferromagnetic fcc Ni, tetragonal In and diamond Si.", "The relaxed crystal is itself among the listed phases, one built by analogy with a form of Ni₆AlSi.", "The magnetic order is undecided, since the lowest states are too close to rank with confidence. DFT often gives a metal weak moments that the real one lacks, so this one's may not be real."]}, "run_times": {"relaxation_and_ground_state": ["The learned potential PET-OMat, first guess at the structure, which DFT may not use (8 atoms): 10 s on 4 vCPUs (Intel Xeon).", "r²SCAN single point, 13 runs: from 8 s (8 atoms, 486 k-points, light settings) to 46 s (8 atoms, 486 k-points, spin-polarised, light settings) on 4 vCPUs (AMD EPYC), summing to 5.1 min.", "r²SCAN single point (16 atoms, 484 k-points, spin-polarised): 25 s on 16 vCPUs (AMD EPYC).", "r²SCAN relaxation (8 atoms, 400 k-points, spin-polarised, 5 steps): 10 s on 16 vCPUs (AMD EPYC).", "r²SCAN single point, 4 runs (16 atoms, spin-polarised, light settings): from 60 s (256 k-points) to 2.1 min (243 k-points) on 16 vCPUs (AMD EPYC), summing to 6.2 min.", "r²SCAN single point with band energies (16 atoms, 484 k-points, bands at 141 k-points, spin-polarised): 37 s on 16 vCPUs (AMD EPYC).", "Together these used 2.3 vCPU-hours."]}}